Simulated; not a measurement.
{"formula": "VRuIr", "space_group": "Cmcm", "property": "plasma frequency and Fermi velocity", "method": {"name": "r²SCAN", "program": "The DFT code and BoltzTraP2 26.3.1", "known_error": "In our tests on 28 metals, its plasma frequencies missed the measured ones by 13% in the median and were mostly too high, most of all in the magnets Fe and FeSn, at 1.7 and 2.6 times the measured."}, "notes": ["BoltzTraP2 interpolated the bands from 1065 irreducible k-points. The sums over the Fermi surface are at 300 K, without spin–orbit coupling. The plasma frequency is Drude's, unscreened. All electrons are taken to have one mean free path λ, which isn't calculated. Correlations that make electrons heavier are left out."], "values": {"plasma_frequency_eV": 5.03, "rms_fermi_velocity_1e5_m_per_s": 3.7, "resistivity_times_mean_free_path_1e-16_ohm_m2": 7.94, "lowest_plasma_frequency_eV": 4.23, "highest_plasma_frequency_eV": 5.92, "resistivity_times_mean_free_path_along_best_axis_1e-16_ohm_m2": 5.7, "resistivity_times_mean_free_path_along_worst_axis_1e-16_ohm_m2": 10.9}, "structure": {"cell": {"a": 2.718, "b": 13.996, "c": 4.292}, "sites": [["V", "4c", 0, 0.1076, 0.25], ["Ru", "4c", 0, 0.7749, 0.25], ["Ir", "4c", 0, 0.4394, 0.25]], "relaxed_in": "r²SCAN", "starting_structure": "a calculated one from the Alexandria database"}, "ground_state": {"method": "r²SCAN", "program": "dft", "energy_above_hull_meV_per_atom": 96, "magnetic_order": "none"}, "notes_on_the_results": {"notes": ["The plasma frequency is 5.92 eV along a, 4.78 along c and 4.23 along b, with a root mean square of 5.03. On their own k-mesh, these sums have 0.96 states per eV and atom at the Fermi level.", "The resistivity times λ is 5.70 × 10⁻¹⁶ Ω m² along a, 9.06 along c and 10.9 along b, with a harmonic mean of 7.94."]}, "run_times": {"this_property": ["r²SCAN single point with band energies, 3 runs (6 atoms, 560 k-points): from 12 s (bands at 170 k-points) to 34 s (bands at 320 k-points) on 4 vCPUs, summing to 62 s.", "r²SCAN single point with band energies, 2 runs (6 atoms, 560 k-points): 7 s (bands at 399 k-points) and 14 s (bands at 1,065 k-points) on 16 vCPUs.", "BoltzTraP2, band interpolation and Boltzmann transport, 3 runs (6 atoms, 9 bands): from 6 s (170 irreducible k-points) to 10 s (1,065 irreducible k-points) on 4 vCPUs (Intel Xeon), summing to 24 s.", "Together these used 11 vCPU-minutes."]}}